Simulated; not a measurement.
{"title": "A matched pair for the selective deposition of TiN: TiBr₄, with no inhibitor, on Cu(111) and on SiO₂", "precursor": "TiBr₄ [titanium tetrabromide]", "series": ["Selective deposition: TiBr₄ [titanium tetrabromide], with no inhibitor, on two surfaces. The first is each member in turn, and the second is amorphous SiO₂ with 4.1 OH per nm²", "Selective deposition: each precursor, with no inhibitor, on two surfaces. The first is bare Cu(111), and the second is amorphous SiO₂ with 4.1 OH per nm²"], "method": "Plane-wave PAW DFT, on periodic slabs. Learned potentials quenched any glass and proposed the poses and paths, and r²SCAN+rVV10 refined the lowest, so it gives the structures, bond lengths and charges. The other functionals' energies are single points on those structures, with hybrids only where the slab has a gap. A lower pose or path may exist, and only a few sorts of first reaction were searched.", "known_errors": "Such calculations failed our test of whether they predict a measured selectivity. A kinetic rule, which we fixed beforehand, turned their energies into a call of growth on one surface, on the other, or with no selectivity. It was right for 22 of 50 published cases (44%), where always saying “no selectivity” is right for 25. Of the 25 selective cases it got 6 and had 3 backwards, and it called 9 of the other 25 selective. Where all the functionals agreed it was right for 19 of 38. On 24 further cases it got 11, as does that same guess. This tests the slabs, the energies and that rule together, and says nothing of any one energy's accuracy. The simpler comparisons of rates that are given here weren't tested themselves, and neither they nor the methods' agreement should be read as a forecast of whether or where a film grows. Each surface is one small, ideal patch, which is taken to stay as it is. A rate is that of the most reactive site that was found, however scarce, so a face with few such sites can seem as reactive as one with many. Steps, grain boundaries, dirt, later reactions, the precursor's decomposition in the gas and the growth of nuclei are left out, so a ratio of first steps' rates isn't a film's selectivity. This method's transition states missed our check against measurements: r²SCAN+rVV10 put 18 of 19, mostly of small molecules on silicon and metals, lower against the gas than experiments do, and was off by 0.38 eV on average (76% of their mean size, or 3.7 decades in a rate at 250 °C), and rev-vdW-DF2 by 0.30 eV (59%). A second check judged r²SCAN+rVV10's mean errors by pass marks that we fixed beforehand. Its measurements are mostly of small molecules, and its desorptions mostly of weakly bound ones, near 200 K. The 55 free-energy barriers to desorption from metals were 22% off, mostly too high, which passes, but is no better than guessing one value for all (rev-vdW-DF2 was 30% off, mostly too low, and misses). Without Au and Ag r²SCAN+rVV10's error is 32%, which would miss. The 31 on bare oxides and graphite were 18% off, which passes (rev-vdW-DF2 was 29% off, and misses). The 20 prefactors of desorption were 1.5 decades off, mostly too high, which only just passes, but is no better than guessing one value for all. The 16 free-energy barriers to a first reaction on metals were 26% off, mostly too low, which misses (rev-vdW-DF2 was 26% off, mostly too low, and misses). The 14 free-energy barriers to a layer's decomposition on metals were 51% off, mostly too high, which misses, and is no better than guessing one value for all (rev-vdW-DF2 was 50% off, and misses). The worst was four times too high, in a perfect layer that left its fragments no free site, and 3 more layers gave no value. The 10 chances that a precursor reacts at a collision were 4.2 decades off, too high in 8, which misses, and is no better than guessing one value for all (rev-vdW-DF2 was 4.0 decades off, too high in 8, and misses). About half of those references are our estimates from the dose that saturates a face, whereas the calculation is for its best site. The 12 chances that H₂ or CH₄ reacts at a collision with a metal were 1.6 decades off, too high in 12, which passes (rev-vdW-DF2 was 1.0 decades off, too high in 10, and passes). The 43 full layers' densities were 27% off, which misses. On metals the outcome was right for 42 of 43 molecules that react on heating, and 18 of 27 that leave whole, which misses. Another 5 of its slowest cases hadn't ended. No rate was checked for a precursor of Mo, Ru or Hf, on a native oxide, or for any precursor on a layer. The SiO₂ slab isn't in its lowest form. The values here count from the slab as it was prepared, unless they say otherwise.", "definitions": "Energies are electronic ones, in eV, with no zero-point term. A binding energy, a top and a reaction energy count from the surface and the molecule apart, and are negative where they lie lower. A reaction's top is its highest saddle, or what stands in for one, and its products may lie higher still. Its barrier is that top above the whole molecule's bound state, as it's given. No barrier was searched between that state and the gas or a path's start, so the desorption barrier is taken as the binding's size. A reaction's values are those of the site where its path was followed, and its product may lie lower at another. A table of the fastest reaction's rates takes each method's own fastest at each temperature. A star marks what is bound to the surface, and ·H a molecule or ligand that has taken up a hydrogen.", "rates": {"about": "Rates are by transition-state theory, from each named method's energies on r²SCAN+rVV10's structures, with a value for each temperature. The spread is the range of the methods' logarithms. rev-vdW-DF2 and optB88-vdW are close kin, so their agreement shows little. Gases are ideal, with their translation, rigid rotation, symmetry number and spin. Calculated vibrations are r²SCAN+rVV10's harmonic ones, of the whole molecule and of the surface's light atoms that it engages. A small imaginary one counts as real, and any under 50 cm⁻¹ is raised to that. Every site is taken to cover 0.2 nm², to match the calculated one, to ignore its neighbours and to trap each molecule that strikes it while it's empty. Desorption follows from that by detailed balance. “At once” marks a constant over kT/h, about 10¹³ s⁻¹, where this theory fails and no spread is given. A reaction's rate is how fast an unreacted site is converted for good, if that were its only reaction. A product can fall back until its by-product leaves, or until a further step uses it up, which is assumed to take a second. Only the time that a site spends unreacted is counted, so a rate can exceed that step's. The rate includes the wait for a molecule, so it can't exceed the collisions, and methods that all reach that limit may still differ on the barrier. Tunnelling, other conformers and a weakly bound molecule's free gliding are left out, so the spread isn't the whole error. These are single steps on an ideal face, and not rates of growth.", "celsius": [250, 400, 550], "pressures_Pa": {"precursor": 10}}, "surfaces": {"Cu(111)": {"is": "bare Cu(111)", "work_function_eV": {"r²SCAN+rVV10": 4.93}}, "SiO₂": {"is": "amorphous SiO₂ with 4.1 OH per nm²", "note": "This is one patch of 1.5 nm² of one glass, whose sites differ from each other and from other patches'. It has strained small rings, and hollows about 5 Å deep.", "its_form_here": "These are the values of another form of the surface, 0.02 eV below the prepared one in r²SCAN+rVV10, to which it relaxed once a molecule was taken off.", "slab's_band_edges_from_the_vacuum_eV": {"r²SCAN+rVV10": {"highest_filled": -7.92, "lowest_empty": -1.74}, "HSE06-D3(BJ)": {"highest_filled": -8.86, "lowest_empty": -1.55}}}}, "precursor_on_the_clean_surfaces": {"Cu(111)": {"cell": "0.88 nm², 64 atoms before the gas, 4×4 k-points and 510 eV", "whole_molecule": {"held_by": "1 bond between its Ti and the face's Cu and 6 bonds between its Br and the face's Cu", "shortest_distances_Å": {"its Ti to the face's Cu": 2.32, "its Br to the face's Cu": 2.55}, "its_most_stretched_bond": "Ti–Br, by 11%", "bader_charge_of_the_bound_molecule_e": -0.5, "binding_energy_eV": {"r²SCAN+rVV10": -1.97, "rev-vdW-DF2": -1.31, "optB88-vdW": -1.33, "spread": "0.66 eV (34%)"}, "vibrations": "calculated", "desorption": {"log10_prefactor_per_second_at_400_C": 16.6, "log10_rate_constant_per_second": {"r²SCAN+rVV10": [-1.0, 3.0, 5.4], "rev-vdW-DF2": [5.3, 7.8, 9.4], "optB88-vdW": [5.1, 7.7, 9.3], "spread": [6.3, 4.8, 4.0]}}}, "fastest_reaction_by_r²SCAN+rVV10_at_400_C": {"equation": "TiBr₄ → TiBr₃* + Br*", "doubts": ["Some of these results are doubtful; see the notes after them."], "sort": "scission of its Ti–Br bond", "lengths_at_its_top_Å": {"Ti–Br, parting": 3.02}, "bader_charge_of_the_gas's_atoms_at_its_end_e": -0.39, "barrier_eV": {"r²SCAN+rVV10": 0.13, "rev-vdW-DF2": 0.13, "optB88-vdW": 0.13, "spread": "0.00 eV (0%)"}, "top_eV": {"r²SCAN+rVV10": -1.84, "rev-vdW-DF2": -1.18, "optB88-vdW": -1.21, "spread": "0.66 eV (36%)"}, "reaction_energy_eV": {"r²SCAN+rVV10": -1.98, "rev-vdW-DF2": -1.34, "optB88-vdW": -1.38, "spread": "0.64 eV (32%)"}, "vibrations": "calculated", "log10_prefactor_per_second_at_400_C": 12.6, "notes_on_the_results": {"doubts": ["By r²SCAN+rVV10 at 400 °C its product mostly falls back, so its rate rests on the assumed further step, and would be higher if that is quicker, as when its parts move apart on the metal or one of them desorbs.", "A path with a saddle 0.15 eV lower was passed over, for its poorer product or its other stages."]}}, "log10_rate_of_the_fastest_reaction_per_site_per_second": {"r²SCAN+rVV10": [0.7, 0.6, -0.8], "rev-vdW-DF2": [-0.4, -3.0, -4.7], "optB88-vdW": [0.0, -2.7, -4.4], "spread": [1.1, 3.6, 3.9]}}}, "comparison": {"about": "These are calculated steps on ideal slabs, and no forecast of whether or where a film grows, even where the methods agree. A rule that we built on such steps called 22 of 50 published cases of selective deposition rightly (44%), where always saying “no selectivity” gets 25. What follows comes from the same states as the rates above. The precursor's uptake is how often an empty site gains it for at least a second. Where the bound molecule stays that long, every collision is assumed to count, less any that a calculated saddle before that state turns back. Otherwise it's the collisions times the chance of its likeliest reaction that leaves its central atom there. It has a range where a product can fall back or carry that atom off, or where the whole molecule, if it ignored its neighbours, would fill most sites but leaves within a second, as the further step that uses that state up takes a second or no time. Where r²SCAN+rVV10 has a by-product leave within that second, its calculated exit is the further step, and gives no range.", "log10_of_the_precursor's_uptake_on_Cu(111)_over_that_on_SiO₂": {"r²SCAN+rVV10": [2.7, "0.9 to 3.2", "-1.3 to 3.4"], "rev-vdW-DF2": ["-0.4 to 4.0", "-2.9 to 4.2", "-4.4 to 4.2"], "optB88-vdW": ["-1.4 to 2.7", "-3.6 to 3.1", "-5.0 to 3.4"], "spread": [4.1, 4.5, 3.7]}, "at_400_C": "By r²SCAN+rVV10, on Cu(111) the precursor is taken up by reacting (TiBr₄ → TiBr₃* + Br*), at about 10^2 s⁻¹, or at about 10^4 s⁻¹ if the whole molecule, which fills most sites but leaves within a second, is used up at once. On Cu(111) that uptake is an empty site's, but most sites hold the whole molecule, and so react at about 10^1 s⁻¹. On Cu(111) that reaction may have an easier way than the one that is given, so the rate may be too low. On SiO₂ the precursor is taken up by reacting (O–H* + TiBr₄ → O–TiBr₃* + HBr), at about 10^1 s⁻¹. On SiO₂ part of that reaction's way has no calculated top, so the rate may be too high. On SiO₂ that reaction may have an easier way than the one that is given, so the rate may be too low. Its calculated uptake is left undecided between the two by all 3 methods. It's over 1 s⁻¹ on both by r²SCAN+rVV10."}}